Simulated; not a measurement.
{"formula": "ZrRhPdAu", "space_group": "Pmmm", "property": "optical response and colour of a metal", "method": {"name": "r²SCAN", "program": "dft", "known_error": "In our tests on 21 metals, its reflectance near 633 nm missed the measured one by 4 percentage points in the median, but by 19 to 28 in copper, TiN and AuAl₂, and in an earlier test by 38 in VN."}, "notes": ["The spectrum is that of independent particles, without local fields or spin–orbit coupling. The free electrons' damping isn't calculated, but taken as 0.1 eV. The transitions between bands are smeared by 0.1 eV, and their lifetimes, which would smooth peaks and dips, are left out.", "A reflectance is a flat surface's at normal incidence, and the colour is that of its mirror reflection in daylight. They and ε are means over polarisations. The film is free-standing and has that mean ε, and the sunlight is AM1.5G. The sphere is far smaller than the wavelength, and a value for a range is a mean over photon energy.", "r²SCAN puts the filled d bands of Au too high, so any transitions from them begin too low, in a true metal by some tenths of an eV.", "The lowest plasmon is taken as the first energy at which ε₁ rises through zero with an ε₂ under 2, or under 5 if that zero is sharp. The strongest peak of energy loss can lie far higher. Over 8 eV ε₁ often grazes zero, so the plasmon can be many eV wide, and another zero could have counted. Its energy hasn't been tested against measurement."], "structure": {"cell": {"a": 3.828, "b": 4.014, "c": 4.239}, "sites": [["Zr", "1a", 0, 0, 0], ["Rh", "1f", 0.5, 0.5, 0], ["Pd", "1d", 0.5, 0, 0.5], ["Au", "1g", 0, 0.5, 0.5]], "relaxed_in": "r²SCAN", "starting_structure": "a calculated one from the Alexandria database"}, "values": {"unscreened_plasma_energy_of_free_electrons_eV": 2.63, "least_unscreened_plasma_energy_over_polarisations_eV": 2.53, "polarisation_of_plasmon_and_onset": "none, as they are those of the mean ε", "lowest_plasmon_eV": 12.24, "interband_onset_eV": null, "reflectance_percent": {"450 nm": 68, "550 nm": 64, "633 nm": 61, "650 nm": 60}, "permittivity_at_633_nm": {"ε1": 30, "ε2": 41}, "interband_ε2": {"0.5 eV": 4.5, "0.75 eV": 7.5, "1 eV": 13, "1.25 eV": 18, "1.5 eV": 23, "2 eV": 43, "3 eV": 24, "5 eV": 8.8}, "colour_CIELAB": {"L*": 84, "a*": -1, "b*": -4, "C*": 4}, "sunlight_absorbed_by_an_opaque_piece_percent": 42, "daylight_through_a_10_nm_film_percent": 8, "width_of_hyperbolic_range_eV": 0.0, "absorption_of_a_small_sphere_in_water_um2_per_um3": {"400 to 700 nm": 6.5, "700 to 1350 nm": 1.6}, "mean_interband_ε2_from_800_to_2500_nm": 13}, "ground_state": {"method": "r²SCAN", "program": "dft", "energy_above_hull_meV_per_atom": 0, "magnetic_order": "none"}, "notes_on_the_results": {"notes": ["The free electrons' plasma energy is 2.63 eV (2.5 along a, 2.5 along b and 2.8 along c). The mean ε₁ first rises through zero at 0.43 eV, but with an ε₂ of 13 that is too damped to count as a plasmon. The lowest zero that is sharp, or has little loss, is the plasmon at 12.24 eV.", "Up to 8 eV, the mean ε₂ of the transitions between bands has a local peak of 47 at 2.3 eV. It is already over 1 at 0.3 eV, the lowest energy that is looked at, so no onset is given. A clear window, in which it stays under 1 just above the plasmon, is looked for only where the plasmon lies under 5 eV.", "At 633 nm, depending on the polarisation, it reflects 59% along a, 61% along b and 62% along c, a contrast of 3 points.", "The absorption of a small sphere of it in water has no strong, clear peak between 0.5 and 5 eV, but rises to 56 μm² per μm³ by 5 eV. The sphere's plasmon needs ε₁ near −3.5 and a small ε₂.", "From 2.27 eV to 2.71 eV, ε₁ is negative for one polarisation and positive for another. But to count as hyperbolic it has to be larger in size than ε₂ in both, and no such range is 0.05 eV wide. Within that stretch it comes nearest at 2.52 eV, where ε is 13 + 49i along a, −0.36 + 51i along b and −9.2 + 33i along c."]}, "run_times": {"this_property": ["r²SCAN single point with independent-particle optics (4 atoms, 896 k-points, 36 empty bands, k·p interpolation between the k-points): 17 min on 4 vCPUs (AMD EPYC)."]}}